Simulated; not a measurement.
{"series": "added HCl (1/6 for each (1×1) cell), on H-ended (110) faces of the class: group IV", "what_changes": "the material, and with it the slab's cell and thickness", "about": "These values are gathered from the members' own records, and the series may have further members that aren't given here. A pair of members is compared in the methods that have both. The methods disagree on it if two put it in opposite orders, each by more than any stated margin, and it's otherwise too close to tell if one is within that margin. Signs are counted likewise. A percentage is null where the mean size is within the margin. Agreement between methods doesn't show that they're right.", "quantities": [{"quantity": "the mean energy of HCl(g) → HCl(surface, split or whole), in eV", "methods_and_checks": ["r²SCAN+rVV10, on the lowest structures that a search on learned potentials and DFT's relaxations found. A mean or a change counts from the starting surface. RPBE, rev-vdW-DF2 and HSE06 are single points on the r²SCAN+rVV10 structures and lattice, and of those only rev-vdW-DF2 has dispersion. The cell keeps the untreated lattice, so a modified layer can be strained. Energies have no zero-point, thermal or spin–orbit terms, and none is a barrier. Against measurements, r²SCAN+rVV10 overbound atoms on metals by a mean 12% of their bonds (28% for halogens), where RPBE erred by 5%, and its shifts of levels were off by 38%. Both missed our marks. No binding energy was checked on a semiconductor."], "members": [{"member": "Ge(110), with one H on each top Ge atom, at 0.7 per nm²", "note": "Back bonds broken in the cell: 1. Added atoms that lie beneath a neighbour: 0. Atoms other than H, N, O, S and halogens that lie over 1.2 Å from the starting places that they best match: 1 Ge (up to 1.5 Å). Still whole: 0 of the 1 HCl.", "r²SCAN+rVV10": -0.17, "RPBE": 0.23, "rev-vdW-DF2": -0.15, "HSE06": 0.08}, {"member": "Si(110), with one H on each top Si atom, at 0.8 per nm²", "note": "Back bonds broken in the cell: 1. Added atoms that lie beneath a neighbour: 0. Atoms other than H, N, O, S and halogens that lie over 1.2 Å from the starting places that they best match: 1 Si (up to 1.4 Å). Still whole: 0 of the 1 HCl.", "r²SCAN+rVV10": -0.46, "RPBE": -0.01, "rev-vdW-DF2": -0.45, "HSE06": -0.2}], "agreement": {"margin": 0.03, "all methods": {"on_each_member's_sign": {"agree": 0, "disagree": 1, "too_close_to_tell": 1}, "on_each_pair's_order": {"agree": 1, "disagree": 0}}, "RPBE against r²SCAN+rVV10": {"on_each_member's_sign": {"agree": 0, "disagree": 1, "too_close_to_tell": 1}, "on_each_pair's_order": {"agree": 1, "disagree": 0}, "mean_difference": 0.425, "mean_absolute_difference_as_percent_of_the_mean_size": 134.9, "mean_absolute_difference_in_changes_between_members_as_percent_of_their_mean_size": 17.2}, "rev-vdW-DF2 against r²SCAN+rVV10": {"on_each_member's_sign": {"agree": 2, "disagree": 0}, "on_each_pair's_order": {"agree": 1, "disagree": 0}, "mean_difference": 0.015, "mean_absolute_difference_as_percent_of_the_mean_size": 4.8, "mean_absolute_difference_in_changes_between_members_as_percent_of_their_mean_size": 3.4}, "HSE06 against r²SCAN+rVV10": {"on_each_member's_sign": {"agree": 1, "disagree": 1}, "on_each_pair's_order": {"agree": 1, "disagree": 0}, "mean_difference": 0.255, "mean_absolute_difference_as_percent_of_the_mean_size": 81.0, "mean_absolute_difference_in_changes_between_members_as_percent_of_their_mean_size": 3.4}}}, {"quantity": "the rise of the vacuum level over the slab's inside, in eV", "methods_and_checks": ["r²SCAN+rVV10, on the lowest structures that a search on learned potentials and DFT's relaxations found. A mean or a change counts from the starting surface. RPBE, rev-vdW-DF2 and HSE06 are single points on the r²SCAN+rVV10 structures and lattice, and of those only rev-vdW-DF2 has dispersion. The cell keeps the untreated lattice, so a modified layer can be strained. Energies have no zero-point, thermal or spin–orbit terms, and none is a barrier. Against measurements, r²SCAN+rVV10 overbound atoms on metals by a mean 12% of their bonds (28% for halogens), where RPBE erred by 5%, and its shifts of levels were off by 38%. Both missed our marks. No binding energy was checked on a semiconductor. A rebuilt layer's shift of levels depends on the structure that its search ended in, which all the methods share. In 76 such layers a second search moved it by a mean 22% (0.24 eV) in r²SCAN+rVV10, and by up to 2 eV, with a change of sign. It moved 78 plain overlayers' shifts by a mean 4%, and seven of those by 0.05 to 0.5 eV."], "members": [{"member": "Ge(110), with one H on each top Ge atom, at 0.7 per nm²", "r²SCAN+rVV10": 0.26, "RPBE": 0.25, "rev-vdW-DF2": 0.25, "HSE06": 0.26}, {"member": "Si(110), with one H on each top Si atom, at 0.8 per nm²", "r²SCAN+rVV10": 0.21, "RPBE": 0.2, "rev-vdW-DF2": 0.2, "HSE06": 0.22}], "agreement": {"margin": 0.03, "all methods": {"on_each_member's_sign": {"agree": 2, "disagree": 0}, "on_each_pair's_order": {"agree": 1, "disagree": 0}}, "RPBE against r²SCAN+rVV10": {"on_each_member's_sign": {"agree": 2, "disagree": 0}, "on_each_pair's_order": {"agree": 1, "disagree": 0}, "mean_difference": -0.01, "mean_absolute_difference_as_percent_of_the_mean_size": 4.3, "mean_absolute_difference_in_changes_between_members_as_percent_of_their_mean_size": 0.0}, "rev-vdW-DF2 against r²SCAN+rVV10": {"on_each_member's_sign": {"agree": 2, "disagree": 0}, "on_each_pair's_order": {"agree": 1, "disagree": 0}, "mean_difference": -0.01, "mean_absolute_difference_as_percent_of_the_mean_size": 4.3, "mean_absolute_difference_in_changes_between_members_as_percent_of_their_mean_size": 0.0}, "HSE06 against r²SCAN+rVV10": {"on_each_member's_sign": {"agree": 2, "disagree": 0}, "on_each_pair's_order": {"agree": 1, "disagree": 0}, "mean_difference": 0.005, "mean_absolute_difference_as_percent_of_the_mean_size": 2.1, "mean_absolute_difference_in_changes_between_members_as_percent_of_their_mean_size": 20.0}}}]}